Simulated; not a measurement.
{"formula": "ScMg8Pd6", "space_group": "R-3", "property": "electric field gradients and quadrupole couplings", "method": {"name": "r²SCAN", "program": "our DFT code", "known_error": "In our tests on 74 crystals, 83 quadrupole couplings of various elements lay typically 10% from the measured ones, and within 25% four times in five, though small ones can be far off."}, "notes": ["The gradients are for atoms at rest. Vzz is the tensor's principal value of largest size. A coupling is the size of eQVzz/h, for the isotope's tabulated quadrupole moment Q (Stone, IAEA, INDC(NDS)-0833, 2021). A site's number counts its element's sites in the structure's order.", "The gradient at Pd is what is left of large parts that cancel. In our repeats of gradients over 0.3 × 10²¹ V/m² that passed our other checks, our DFT code's and VASP's sizes differed by over a quarter at 3 of 36 sites of Pd and 12 of 55 of Pt."], "caution": "Some of these results are doubtful; see the notes after them.", "structure": {"cell": {"a": 7.75, "c": 16.353}, "sites": [["Sc", "3a", 0, 0, 0], ["Mg", "6c", 0, 0, 0.3344], ["Mg", "18f", 0.0032, 0.3282, 0.216], ["Pd", "18f", -0.0008, 0.6641, 0.2842]], "relaxed_in": "r²SCAN", "starting_structure": "a calculated one from the Alexandria database"}, "values": {"sites": {"Sc": {"Vzz_1e21_V_per_m2": 4.24, "asymmetry": 0.0, "Vzz_axis": "along c", "isotope": "45Sc", "quadrupole_coupling_size_MHz": 22.5, "highest_NQR_line_MHz": 4.83}, "Mg1": {"Vzz_1e21_V_per_m2": 2.26, "asymmetry": 0.0, "isotope": "25Mg", "quadrupole_coupling_size_MHz": 10.9, "highest_NQR_line_MHz": 3.26}, "Mg2": {"Vzz_1e21_V_per_m2": -1.36, "asymmetry": 0.07, "isotope": "25Mg", "quadrupole_coupling_size_MHz": 6.56, "highest_NQR_line_MHz": 1.97}, "Pd": {"Vzz_1e21_V_per_m2": 5.67, "asymmetry": 0.02, "isotope": "105Pd", "quadrupole_coupling_size_MHz": 90.6, "highest_NQR_line_MHz": 27.2}}}, "ground_state": {"method": "r²SCAN", "program": "our DFT code", "energy_above_hull_meV_per_atom": 69, "magnetic_order": "none"}, "notes_on_the_results": {"notes": ["At Mg1, Mg2 and Pd, a coarser mesh of k-points may change the gradient by up to a quarter, or by 0.04 × 10²¹ V/m² where it is small."]}, "run_times": {"this_property": ["Our DFT code, r²SCAN single point with electric field gradients, 2 runs (15 atoms): 15 s (324 k-points) and 24 s (640 k-points) on 16 vCPUs (Intel Xeon)."]}}